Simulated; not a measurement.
{"formula": "Fe3SnGe", "space_group": "R-3m", "property": "magnetic moments under pressure", "method": {"name": "r²SCAN, from cells of slightly less and more volume with the shape and atoms relaxed, at 0 K", "program": "dft", "known_error": "In our tests of r²SCAN on three strongly magnetic metals, the net moment's fall with pressure was within 12% of the measured one in two of them, but three times too small in YFe₂, and in 29 crystals whose d ln m/d ln V was 1 or more, another meta-GGA found no magnetic order in half, and typically differed by a factor of two in the rest."}, "notes": ["The values leave out spin–orbit coupling.", "The remaining notes are on the crystal's structure and ground state.", "r²SCAN puts the magnetic metals Cr, Fe and Co too low in energy beside many of their compounds, so one that has been made can seem unstable, most of all where that element is among its competing phases. r²SCAN puts grey tin, the reference for Sn, about 0.1 eV per atom too far below white tin, the metal (against the real difference in Mehl et al., arXiv:2010.07168). So a metal's formation energy can be about 0.1 eV too high for each Sn atom, as our fit to measured intermetallics also finds, with a wide scatter. That changes its energy above the hull only where elemental Sn is a competing phase.", "r²SCAN can give a metal moments that are too large, or that the real one lacks, and can choose the wrong order."], "caution": "Some of these results are doubtful; see the notes after them.", "structure": {"cell": {"a": 5.101, "c": 20.355}, "sites": [["Fe", "18h", 0.1634, 0.8366, 0.4462], ["Sn", "6c", 0, 0, 0.3317], ["Ge", "6c", 0, 0, 0.116]], "relaxed_in": "r²SCAN", "starting_structure": "a calculated one, made by putting other elements into a structure from the Materials Project or the Crystallography Open Database and relaxing it with the learned potential PET-OMat"}, "values": {"log_moment_slope_with_log_volume": 1.06, "hydrostatic_bulk_modulus_GPa": 99.4}, "ground_state": {"method": "r²SCAN", "program": "dft", "energy_above_hull_meV_per_atom": 66, "magnetic_order": "ferromagnetic"}, "notes_on_the_results": {"notes": ["With 2% less and more volume (steps of 0.02 in ln V), and the shape and atoms relaxed, in the same magnetic order, the pressure changes by +2.05 and −1.93 GPa, which is a bulk modulus of 99.4 GPa. Each 1% of volume changes a by 0.29% and c by 0.42%.", "The integral of the spin density's size, which is 1.70 μB per atom, changes by −2.27% when squeezed and by +1.98% when stretched, so d ln m/d ln V is 1.06. The net moment changes by −0.188 and +0.159 μB per formula unit.", "Its elastic constants give a hydrostatic bulk modulus of 92.9 GPa instead, so the modulus and any slopes are rough."]}, "run_times": {"this_property": ["r²SCAN relaxation in a fixed cell, 5 runs (10 atoms, 675 k-points, spin-polarised): from 24 s (3 steps) to 33 s (4 steps) on 16 vCPUs (AMD EPYC), summing to 2.3 min."]}}